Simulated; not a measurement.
{"formula": "CaCO3", "space_group": "R-3c", "property": "the thermal expansion, the Grüneisen parameter, and the volume and bulk modulus when warm", "method": {"name": "quasi-harmonic phonons, starting from the crystal as relaxed in r²SCAN", "program": "The DFT code; the learned potential PET-OMAD; the learned potential PET-MAD; the learned potential PET-OMat", "settings": {"functional": "r2SCAN", "axes": true}, "run_in": "r²SCAN", "by_quantity": ["bulk modulus: r²SCAN, Reuss's bound at 300 K", "Grüneisen parameter: r²SCAN, quasi-harmonic to first order, at 300 K", "heat capacity: r²SCAN, quasi-harmonic to first order, at constant pressure, with the electrons' part, if any, at 300 K", "linear thermal expansion: r²SCAN, quasi-harmonic to first order, at 300 K; a mean over directions"], "in_general": "Phonons at a few wavevectors are calculated with the crystal pulled and pushed, after relaxing it in the chosen functional. Grüneisen's relation gives the expansion, at the volume of 0 K. Further anharmonicity and magnetic disorder are left out. For 50 simple crystals at 300 K, PBEsol and r²SCAN were typically 5–10% off measurement, and one time in ten a quarter off (Adachi, 2009; Corruccini and Gniewek, 1961; others). The DFT code gives the forces and stresses. Our own scripts take the compliance and the phonons by finite differences, and sum over the modes. Learned potentials, on structures that they relaxed, usually guide the choice of wavevectors and swelling.", "caveats": ["Learned potentials only chose its wavevectors and screened its stability.", "This first-order formula was chosen here over the full quasi-harmonic one because it matched measured expansions better, and this crystal may have been among those compared."]}, "caution": "Some of these results are doubtful; see the notes after them.", "structure": {"cell": {"a": 5.003, "c": 16.97}, "sites": [["Ca", "6b", 0, 0, 0], ["C", "6a", 0, 0, 0.25], ["O", "18e", 0.2571, 0, 0.25]], "relaxed_in": "r²SCAN", "starting_structure": "a measured one from the Crystallography Open Database"}, "values": {"mean_linear_thermal_expansion_at_300_K_by_r²SCAN_in_10⁻⁶/K": 6.0, "mean_linear_thermal_expansion_from_300_to_1000_K_by_r²SCAN_in_10⁻⁶/K": null, "mean_Grüneisen_parameter_at_300_K_by_r²SCAN": 0.65, "thermal_pressure_coefficient_at_300_K_by_r²SCAN_in_MPa/K": 1.38, "Reuss_bulk_modulus_at_300_K_by_r²SCAN_in_GPa": "76.2 (and 79.2 at 0 K without vibrations)", "heat_capacity_at_constant_pressure_at_300_K_by_r²SCAN_in_J/(K·mol_of_atoms)": 16.0, "volume_at_300_K_with_vibrations_by_r²SCAN_in_Å³_per_atom": "12.39 (and 12.26 without them)", "mean_linear_thermal_expansion_at_300_K_in_the_full_quasi-harmonic_approximation_by_r²SCAN_in_10⁻⁶/K": 6.2, "share_of_the_positive_part_of_the_expansion_at_300_K_that_modes_with_a_negative_Grüneisen_parameter_cancel_by_r²SCAN_in_%": 36, "thermal_expansion_along_a_at_300_K_by_r²SCAN_in_10⁻⁶/K": -3.0, "thermal_expansion_along_b_at_300_K_by_r²SCAN_in_10⁻⁶/K": -3.0, "thermal_expansion_along_c_at_300_K_by_r²SCAN_in_10⁻⁶/K": 24.1, "lowest_thermal_expansion_in_any_direction_at_300_K_by_r²SCAN_in_10⁻⁶/K": -3.0, "highest_thermal_expansion_in_any_direction_at_300_K_by_r²SCAN_in_10⁻⁶/K": 24.1}, "notes_on_the_results": {"notes": ["Thermal expansion, quasi-harmonic to first order, in the DFT code with r²SCAN. The phonons are frozen waves at 3 special wavevectors, in supercells of up to 40 atoms, with the crystal pulled and pushed by up to 0.8%. As a check, a set that samples the zone more coarsely (2 special wavevectors, in supercells of up to 40 atoms) gives a mean coefficient of 5.8 × 10⁻⁶/K and a mean Grüneisen parameter of 0.62. Along an axis the two sets differ by up to 1.0. Both sets were chosen by the learned potentials PET-OMAD and PET-MAD, which give 2.6 and −6.4 × 10⁻⁶/K for the mean coefficient, on structures that the potentials relaxed and DFT didn't.", "At 300 K the mean linear coefficient is 6.0 × 10⁻⁶/K: −3.0 across c and 24.1 along c. The mean coefficient is 0.7 at 100 K, 4.6 at 200 K, 6.7 at 400 K, 7.1 at 500 K and 7.6 at 700 K. By 1000 K its length along an axis has changed by over 1.7%, beyond which this first-order theory isn't trusted. At face value, and if the crystal stays solid, it gives 7.9 at 1000 K, 8.1 at 1300 K and an average of 7.4 from 300 to 1000 K, which isn't counted as a result. The modes and the stiffness are kept as at 0 K, so a real crystal's coefficient usually rises further when hot.", "At 300 K the coefficient is the mean Grüneisen parameter, 0.65, times the heat capacity, 2.14 J/(K cm³), over three times the bulk modulus, 76.6 GPa by Reuss's bound, all at the volume that zero-point motion gives at 0 K. The first two multiply to the thermal pressure coefficient, by which the pressure rises at fixed volume: 1.38 MPa/K. The full quasi-harmonic approximation, which lets the crystal soften as it swells and here, as a simplification, takes each frequency as a straight line in the strain, gives 6.2 × 10⁻⁶/K, and in insulators tends to overshoot.", "The lowest third of the modes, at 138 cm⁻¹ on average and with 64% of their kinetic energy on O, have a Grüneisen parameter of −0.25, and add −1.2 × 10⁻⁶/K to the mean coefficient. For the middle third (369 cm⁻¹, 63% on O) those are 1.87 and 7.0, and for the highest (1117 cm⁻¹, 54% on O) 0.18 and 0.2. In the coarser set of wavevectors the parameters differ from these by up to 0.05, and the frequencies by up to 1%.", "Modes with a negative Grüneisen parameter, which stiffen as the crystal swells, take 3.3 × 10⁻⁶/K from the mean coefficient, which is 36% of what the rest adds. In the coarser set that share is 38%. They lie at 92 cm⁻¹ on average, with 65% of their kinetic energy on O.", "If the cell were held, the thermal pressure would grow by 0.74 across c and 1.74 along c, in MPa/K. The compliances that turn that into strain, at the volume of 0 K, are S₁₁ + S₁₂ = 7.09, S₁₃ = −4.73 and S₃₃ = 17.8 per TPa.", "Zero-point motion changes the static crystal's volume by +0.83%, and warming to 300 K by a further +0.23%, which makes 12.39 Å³ per atom. That takes the bulk modulus from the static crystal's 79.2 GPa to 76.2. The heat capacity at 300 K is 15.9 J/(K·mol of atoms) at constant volume, and 16.0 at constant pressure.", "The calculated modes' frequencies follow, in cm⁻¹ at the volume of 0 K, with each one's Grüneisen parameter under an even pressure in brackets. At q = (1/4, 0, 1/4), which stands for 25.0% of the zone: 54 (−2.13), 69 (−0.27), 105 (−2.01), 108 (−2.01), 135 (0.24), 135 (−0.65), 146 (1.31), 171 (1.00), 176 (0.66), 217 (1.66), 236 (2.15), 241 (1.34), 272 (2.10), 293 (2.10), 298 (2.51), 298 (2.52), 314 (2.14), 346 (1.65), 703 (0.25), 704 (0.26), 708 (0.26), 708 (0.27), 860 (−0.05), 864 (−0.05), 1092 (0.29), 1092 (0.30), 1424 (0.29), 1442 (0.31), 1455 (0.30), 1537 (0.30). At q = (0, 1/4, 5/4), which stands for 25.0% of the zone: 76 (−2.18), 97 (−0.56), 100 (−1.14), 117 (−0.82), 132 (1.28), 137 (0.05), 142 (0.93), 166 (0.20), 186 (1.07), 193 (1.33), 231 (1.68), 235 (1.77), 284 (2.52), 287 (2.22), 292 (2.62), 297 (2.59), 331 (1.77), 359 (1.43), 2 × 703 (0.25), 707 (0.26), 708 (0.26), 864 (−0.04), 865 (−0.04), 1092 (0.29), 1092 (0.30), 1419 (0.29), 1442 (0.28), 1447 (0.31), 1487 (0.29). At q = (1/4, 1/4, 3/4), which stands for 50.0% of the zone: 77 (−4.18), 89 (−2.26), 103 (−1.00), 121 (−0.45), 141 (0.15), 148 (0.13), 157 (0.39), 184 (0.85), 189 (1.08), 212 (1.93), 233 (1.65), 242 (1.37), 280 (2.49), 286 (1.89), 295 (2.56), 299 (2.39), 307 (2.37), 317 (1.96), 700 (0.25), 702 (0.26), 704 (0.27), 707 (0.27), 862 (−0.05), 863 (−0.05), 1092 (0.29), 1092 (0.30), 1438 (0.28), 1442 (0.28), 1482 (0.30), 1512 (0.30). Here q is in the reciprocal axes of the conventional cell.", "In DFT the crystal is stable at the wavevectors that were calculated, near the volume that zero-point motion gives it, and hasn't been tested elsewhere. It is stable throughout the zone in the learned potentials PET-OMAD, PET-MAD and PET-OMat, on structures that the potentials relaxed and DFT didn't. Left out are defects, melting and other changes of phase, and any anharmonicity beyond the modes' shift with strain."]}, "run_times": {"this_calculation": ["The learned potential PET-OMAD, relaxation, and quasi-harmonic phonons in supercells (10-atom unit cell): 60 s on 4 vCPUs (Intel Xeon).", "The learned potential PET-MAD, relaxation, and quasi-harmonic phonons in supercells (10-atom unit cell): 80 s on 4 vCPUs (Intel Xeon).", "The learned potential PET-OMat, relaxation, and quasi-harmonic phonons in supercells (10-atom unit cell): 62 s on 4 vCPUs (Intel Xeon).", "r²SCAN single point, 12 runs (10 atoms, 196 k-points): 4 to 5 s each on 4 vCPUs (AMD EPYC), summing to 55 s.", "r²SCAN single point, 192 runs (40 atoms): from 9 s (18 k-points) to 52 s (24 k-points) on 16 vCPUs, summing to 54 min.", "Together these used 15 vCPU-hours."]}}